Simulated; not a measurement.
{"formula": "GdCoB4", "space_group": "Pbam", "property": "electric field gradients and quadrupole couplings", "method": {"name": "r²SCAN", "program": "dft", "known_error": "In our tests on 74 crystals, none a known magnet or with a U, 83 quadrupole couplings lay typically 10% from the measured ones, but small ones can be far off, and in four salts with nearly degenerate d orbitals Fe's Mössbauer splittings were mostly 1.6 to 3 times too large."}, "notes": ["The gradients are for atoms at rest. Vzz is the tensor's principal value of largest size. A coupling is the size of eQVzz/h, for the isotope's tabulated quadrupole moment Q (Stone, IAEA, INDC(NDS)-0833, 2021). A site's number counts its element's sites in the structure's order.", "Spin–orbit coupling is left out, which can move the gradients at and beside Gd. In our tests it moved some heavy elements' by next to nothing, and Bi's in Bi₂Se₃ by over half.", "The gradient at Gd is less sure than the known error says: in our tests on three metals, Gd's was 0.4 to 1.6 times the measured one.", "The gradients are those of the magnetic state, whose order, uneven filling of the orbitals or slight distortion can give a site a gradient or an asymmetry that the structure's symmetry forbids. Where it makes a site's atoms differ, the largest is given. An NQR line leaves out the hyperfine field of that order, which would split it.", "The remaining notes are on the crystal's structure and ground state.", "A real form can lie above another if it is made at high pressure or temperature. DFT can also misrank two forms, as r²SCAN puts rutile above anatase, and hcp Co above bcc.", "r²SCAN puts the magnetic metals Cr, Fe and Co too low in energy beside many of their compounds, so one that has been made can seem unstable, most of all where that element is among its competing phases.", "r²SCAN can give a metal moments that are too large, or that the real one lacks, and can choose the wrong order."], "caution": "Some of these results are doubtful; see the notes after them.", "structure": {"cell": {"a": 5.917, "b": 11.464, "c": 3.423}, "sites": [["Gd", "4g", 0.126, 0.1507, 0], ["Co", "4g", 0.1318, 0.4122, 0], ["B", "4h", 0.023, 0.6897, 0.5], ["B", "4h", 0.1123, 0.5461, 0.5], ["B", "4h", 0.1397, 0.9673, 0.5], ["B", "4h", 0.2199, 0.8165, 0.5]], "relaxed_in": "r²SCAN", "starting_structure": "a calculated one from the Materials Project"}, "values": {"sites": {"Gd": {"Vzz_1e21_V_per_m2": -2.59, "asymmetry": 0.05, "isotope": "155Gd", "quadrupole_coupling_size_MHz": 79.5, "highest_NQR_line_MHz": 39.8}, "Co": {"Vzz_1e21_V_per_m2": 5.79, "asymmetry": 0.36, "isotope": "59Co", "quadrupole_coupling_size_MHz": 58.8, "highest_NQR_line_MHz": 12.4}, "B1": {"Vzz_1e21_V_per_m2": 0.82, "asymmetry": 0.64, "Vzz_axis": "along c", "isotope": "11B", "quadrupole_coupling_size_MHz": 0.801, "highest_NQR_line_MHz": 0.427}, "B2": {"Vzz_1e21_V_per_m2": 1.22, "asymmetry": 0.11, "Vzz_axis": "along c", "isotope": "11B", "quadrupole_coupling_size_MHz": 1.2, "highest_NQR_line_MHz": 0.599}, "B3": {"Vzz_1e21_V_per_m2": 0.92, "asymmetry": 0.38, "Vzz_axis": "along c", "isotope": "11B", "quadrupole_coupling_size_MHz": 0.904, "highest_NQR_line_MHz": 0.462}, "B4": {"Vzz_1e21_V_per_m2": 0.71, "asymmetry": 0.47, "Vzz_axis": "along c", "isotope": "11B", "quadrupole_coupling_size_MHz": 0.698, "highest_NQR_line_MHz": 0.361}}}, "ground_state": {"method": "r²SCAN", "program": "dft", "energy_above_hull_meV_per_atom": 19, "magnetic_order": "antiferromagnetic"}, "notes_on_the_results": {"notes": ["By Löwdin's projections, B1's p orbital along the axis of Vzz holds 0.85 electrons, and the two across it 0.87 each on average; B2's p orbital along the axis of Vzz holds 0.85 electrons, and the two across it 0.89 each on average; B3's p orbital along the axis of Vzz holds 0.85 electrons, and the two across it 0.87 each on average. These counts move charge from anions to cations, so they compare only between sites with like neighbours, and to about 0.03 electron. In our tests an imbalance of under 0.2 electron followed the gradient poorly.", "At Gd and Co, a coarser mesh of k-points may change the gradient by up to a quarter, or by 0.04 × 10²¹ V/m² where it is small.", "The remaining notes are on the crystal's structure and ground state.", "The crystal lies 19 meV per atom above another structure of this formula, one built by analogy in space group I4/mmm."]}, "run_times": {"this_property": ["r²SCAN single point with electric field gradients, 2 runs (48 atoms, spin-polarised): 60 s (108 k-points) and 2.0 min (240 k-points) on 16 vCPUs (AMD EPYC).", "r²SCAN single point (48 atoms, 180 k-points, spin-polarised): 1.9 min on 16 vCPUs (AMD EPYC).", "Together these used 78 vCPU-minutes."]}}